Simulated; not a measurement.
{"material": "amorphous Ta₀.₆Zr₀.₄O₂.₃ on GaN", "family": "amorphous insulators on GaN and silicon carbide", "design": {"channel": "GaN", "host": "Ta", "guest": "Zr", "share": 0.4, "nitrogen": 0}, "what": "one cell of amorphous Ta₀.₆Zr₀.₄O₂.₃", "formula": "Ta18Zr12O69", "method": "Quenched from the melt with the learned potential PET-MAD, which also gave the vibrations, and relaxed with its cell in r²SCAN (our DFT code). The gap with vibrations is from one snapshot, so its difference from the gap at rest is noisy. A gap is at Γ. It passes over one filled level for every 20 anions, and up to as many empty ones that are spread over fewer than ten atoms. The optical permittivity is from r²SCAN in VASP.", "check_against_measurements": {"summary": "Barriers for holes were compared with 18 photoemission values from three groups, mostly of simple oxides on GaN. A change of insulator within one group's values was 0.63 eV off, against 1.03 eV for predicting no change, but among the metal oxides alone it was hardly better than predicting no change. Barriers for electrons failed the same check (1.6 eV off, no better than no change), and oxynitrides, the interface's own dipole and the other properties are unchecked.", "properties": {"barrier for holes": {"bar": "missed, with an error in a change of 0.63 eV, where 0.5 was allowed and predicting no change gives 1.03", "least_change_taken_as_resolved": "0.65 eV"}}, "failed": {"barrier for electrons": "an error in a change of 1.63 eV, against a bar of 0.50 and 1.60 for predicting no change"}}, "known_limit": "Against 12 measured cases on GaN and SiC, ten of this method's conduction edges were within about 0.8 eV, as often high as low. MgO's was about 3 eV too low, and that of an oxide of Al and Ti 1.5 eV too high. So a change in the barrier for electrons between insulators was no better than predicting none.", "caveats": ["By our own rule, a cell is partly crystallised if its cations' strongest Bragg peak is over half a perfect crystal's. Glassy ones have 0.15 to 0.4 of it, and some lie between.", "The hybrid's gaps of these glasses can miss those of real films by about 2 eV either way. Silica's is 9.9 eV against a measured 8.9 (Afanas'ev and Stesmans, 2000), and MgO's barriers on GaN are 2.3 eV for holes and 0.1 for electrons, against a measured 1.2 and 2.8 (Supardan and colleagues, 2019)."], "quench_ps": 13.8, "partly_crystallised": false, "density_g_cm3": 6.533, "optical_permittivity_zz": 4.182, "gap_ev": {"r2scan": 3.938, "hse06": 5.027, "dielectric_dependent_pbe0": 5.692, "dielectric_dependent_pbe0_with_vibrations": 5.374}, "cations": {"Ta": {"anions_around": 5.778, "median_bond_angstrom": 1.962}, "Zr": {"anions_around": 6.25, "median_bond_angstrom": 2.127}}, "largest_force_left_ev_angstrom": 0.326, "structure_from_learned_potential": {"lattice_angstrom": [[11.28, 0.0, 0.0], [0.0, 11.28, 0.0], [0.0, 0.0, 11.28]], "sites_fractional": [["O", 0.0306, 0.4828, 0.9853], ["Ta", 0.4687, 0.5135, 0.6829], ["Ta", 0.0167, 0.8698, 0.4062], ["Ta", 0.4094, 0.685, 0.1537], ["O", 0.9683, 0.989, 0.7712], ["O", 0.8957, 0.1367, 0.9185], ["O", 0.39, 0.3644, 0.0714], ["Ta", 0.0117, 0.5915, 0.2807], ["Ta", 0.766, 0.8998, 0.6019], ["O", 0.3604, 0.4676, 0.8728], ["O", 0.1826, 0.8935, 0.4198], ["O", 0.6809, 0.4136, 0.3246], ["Ta", 0.6072, 0.9321, 0.143], ["Zr", 0.7507, 0.1866, 0.016], ["O", 0.8398, 0.6278, 0.2186], ["O", 0.613, 0.0671, 0.054], ["O", 0.7862, 0.8445, 0.7558], ["O", 0.4628, 0.9932, 0.2556], ["Zr", 0.8589, 0.1805, 0.751], ["O", 0.516, 0.5749, 0.0567], ["Zr", 0.7772, 0.4569, 0.1706], ["Ta", 0.9575, 0.8161, 0.7969], ["O", 0.0311, 0.2469, 0.726], ["O", 0.6278, 0.1713, 0.4242], ["O", 0.6146, 0.9221, 0.5275], ["O", 0.9227, 0.711, 0.9285], ["O", 0.642, 0.3492, 0.0557], ["O", 0.2549, 0.1495, 0.3197], ["O", 0.9401, 0.8716, 0.2535], ["Ta", 0.8876, 0.6068, 0.5774], ["O", 0.296, 0.2067, 0.7349], ["O", 0.1606, 0.5463, 0.3488], ["Zr", 0.042, 0.3165, 0.0938], ["O", 0.7757, 0.5405, 0.0065], ["O", 0.4945, 0.8144, 0.0904], ["O", 0.0195, 0.7388, 0.6678], ["O", 0.5778, 0.5431, 0.5629], ["Ta", 0.987, 0.0425, 0.1831], ["O", 0.8573, 0.3649, 0.8355], ["O", 0.8097, 0.4815, 0.5094], ["O", 0.0101, 0.2111, 0.2429], ["O", 0.2129, 0.6816, 0.5554], ["Zr", 0.3196, 0.2126, 0.938], ["O", 0.1737, 0.1282, 0.5578], ["O", 0.1685, 0.6127, 0.8425], ["O", 0.8564, 0.5882, 0.741], ["Ta", 0.2194, 0.5066, 0.9506], ["O", 0.9234, 0.913, 0.5314], ["O", 0.1159, 0.8453, 0.8542], ["Ta", 0.2877, 0.9613, 0.298], ["O", 0.5013, 0.0945, 0.6724], ["O", 0.9165, 0.247, 0.4737], ["Zr", 0.2253, 0.7409, 0.7202], ["O", 0.3694, 0.5007, 0.5081], ["O", 0.7831, 0.7355, 0.5434], ["O", 0.2933, 0.9001, 0.6901], ["O", 0.6719, 0.9524, 0.2987], ["O", 0.3927, 0.0141, 0.4594], ["O", 0.4706, 0.3425, 0.648], ["Ta", 0.5607, 0.0242, 0.4065], ["O", 0.0329, 0.5215, 0.5628], ["O", 0.0094, 0.0382, 0.3623], ["O", 0.4351, 0.3436, 0.3215], ["O", 0.1649, 0.3399, 0.486], ["O", 0.7333, 0.8397, 0.0891], ["Zr", 0.0792, 0.2028, 0.4051], ["Zr", 0.7591, 0.3107, 0.472], ["Zr", 0.3268, 0.0506, 0.6257], ["O", 0.0571, 0.6825, 0.1579], ["O", 0.7837, 0.0626, 0.6376], ["Ta", 0.5169, 0.4314, 0.975], ["O", 0.479, 0.6144, 0.288], ["O", 0.3858, 0.6538, 0.7193], ["Ta", 0.3266, 0.2715, 0.2167], ["O", 0.9779, 0.6972, 0.4157], ["Ta", 0.5669, 0.2319, 0.7293], ["O", 0.1875, 0.357, 0.1968], ["Ta", 0.1727, 0.2834, 0.6548], ["O", 0.486, 0.2623, 0.8801], ["O", 0.7102, 0.2841, 0.6408], ["Ta", 0.1968, 0.523, 0.5138], ["O", 0.3248, 0.8006, 0.2458], ["O", 0.8321, 0.0841, 0.1487], ["O", 0.1662, 0.975, 0.1933], ["O", 0.1805, 0.3295, 0.9526], ["O", 0.982, 0.9255, 0.0415], ["O", 0.0709, 0.1401, 0.0571], ["Zr", 0.5128, 0.4848, 0.3989], ["O", 0.2811, 0.6058, 0.074], ["O", 0.9563, 0.4385, 0.236], ["O", 0.2218, 0.4413, 0.6767], ["Zr", 0.0726, 0.023, 0.9146], ["Zr", 0.8941, 0.7666, 0.0994], ["Ta", 0.8877, 0.5119, 0.8906], ["O", 0.3474, 0.1499, 0.1032], ["O", 0.6932, 0.1838, 0.8412], ["O", 0.5736, 0.4812, 0.8157], ["O", 0.8583, 0.318, 0.0867], ["O", 0.2404, 0.0633, 0.8958]]}, "structure_after_r2scan": {"lattice_angstrom": [[10.959, -0.315, -0.356], [-0.315, 11.023, -0.001], [-0.356, -0.001, 11.501]], "sites_fractional": [["O", 0.9706, 0.4468, 0.9338], ["Ta", 0.4983, 0.5529, 0.71], ["Ta", 0.0037, 0.8772, 0.3911], ["Ta", 0.4378, 0.6546, 0.1727], ["O", 0.963, 0.9992, 0.8002], ["O", 0.8926, 0.2039, 0.9213], ["O", 0.3924, 0.3845, 0.038], ["Ta", 0.0118, 0.5811, 0.291], ["Ta", 0.7667, 0.8761, 0.5958], ["O", 0.4006, 0.4839, 0.8625], ["O", 0.1757, 0.8931, 0.4208], ["O", 0.6666, 0.4126, 0.3537], ["Ta", 0.6044, 0.9314, 0.1491], ["Zr", 0.7232, 0.2043, 0.006], ["O", 0.8321, 0.6154, 0.2482], ["O", 0.5953, 0.0688, 0.061], ["O", 0.7845, 0.8336, 0.7513], ["O", 0.4582, 0.9782, 0.2619], ["Zr", 0.8608, 0.1439, 0.7538], ["O", 0.5447, 0.5753, 0.0741], ["Zr", 0.7696, 0.4396, 0.1975], ["Ta", 0.9565, 0.8334, 0.8337], ["O", 0.9987, 0.2595, 0.7037], ["O", 0.6104, 0.1727, 0.4385], ["O", 0.6067, 0.8932, 0.5232], ["O", 0.8821, 0.6931, 0.9199], ["O", 0.6255, 0.3423, 0.0942], ["O", 0.2396, 0.2822, 0.3267], ["O", 0.9296, 0.8631, 0.2347], ["Ta", 0.9105, 0.6031, 0.5931], ["O", 0.2658, 0.1756, 0.7407], ["O", 0.1674, 0.5345, 0.3521], ["Zr", 0.0224, 0.2869, 0.0261], ["O", 0.7722, 0.5504, 0.046], ["O", 0.474, 0.8112, 0.1079], ["O", 0.0021, 0.7563, 0.6953], ["O", 0.5895, 0.5907, 0.5806], ["Ta", 0.9806, 0.028, 0.1513], ["O", 0.7083, 0.3729, 0.8925], ["O", 0.8522, 0.4682, 0.5094], ["O", 0.033, 0.2056, 0.1889], ["O", 0.2498, 0.6818, 0.5432], ["Zr", 0.3306, 0.2099, 0.9402], ["O", 0.1671, 0.1468, 0.5325], ["O", 0.1816, 0.5914, 0.8426], ["O", 0.8422, 0.5481, 0.73], ["Ta", 0.2529, 0.4917, 0.9478], ["O", 0.9171, 0.9206, 0.5116], ["O", 0.1339, 0.8233, 0.8729], ["Ta", 0.3015, 0.9017, 0.3098], ["O", 0.4844, 0.1136, 0.657], ["O", 0.8873, 0.2181, 0.4257], ["Zr", 0.2056, 0.7215, 0.708], ["O", 0.3871, 0.4911, 0.4885], ["O", 0.7986, 0.7187, 0.5341], ["O", 0.2544, 0.8987, 0.6809], ["O", 0.6777, 0.9675, 0.3037], ["O", 0.3875, 0.9957, 0.454], ["O", 0.5081, 0.3779, 0.6868], ["Ta", 0.5622, 0.0138, 0.4128], ["O", 0.0769, 0.5649, 0.6126], ["O", 0.0255, 0.0446, 0.3259], ["O", 0.4144, 0.4816, 0.256], ["O", 0.104, 0.3596, 0.4995], ["O", 0.7183, 0.8311, 0.0934], ["Zr", 0.0585, 0.2308, 0.369], ["Zr", 0.7584, 0.3023, 0.4832], ["Zr", 0.3057, 0.0461, 0.6118], ["O", 0.0367, 0.6535, 0.1508], ["O", 0.7822, 0.0465, 0.6197], ["Ta", 0.5523, 0.4448, 0.9689], ["O", 0.5562, 0.6722, 0.3083], ["O", 0.3906, 0.6737, 0.7271], ["Ta", 0.3019, 0.3476, 0.1942], ["O", 0.9979, 0.7007, 0.4155], ["Ta", 0.5792, 0.2328, 0.7373], ["O", 0.1691, 0.4139, 0.1084], ["Ta", 0.1545, 0.2771, 0.6494], ["O", 0.5034, 0.2593, 0.8904], ["O", 0.7277, 0.2731, 0.6559], ["Ta", 0.2221, 0.5171, 0.5128], ["O", 0.3289, 0.7447, 0.2853], ["O", 0.8286, 0.0719, 0.1131], ["O", 0.196, 0.9352, 0.1804], ["O", 0.1823, 0.3211, 0.9102], ["O", 0.9766, 0.8853, 0.0244], ["O", 0.084, 0.0919, 0.0208], ["Zr", 0.5441, 0.5337, 0.4119], ["O", 0.3007, 0.6113, 0.0667], ["O", 0.9445, 0.4188, 0.2847], ["O", 0.2561, 0.4208, 0.662], ["Zr", 0.1811, 0.9431, 0.9996], ["Zr", 0.8643, 0.7279, 0.0997], ["Ta", 0.8283, 0.5148, 0.8905], ["O", 0.3131, 0.1967, 0.1189], ["O", 0.6888, 0.1327, 0.8348], ["O", 0.6144, 0.564, 0.8408], ["O", 0.8516, 0.3188, 0.0996], ["O", 0.3189, 0.0306, 0.9393]]}, "run_times": ["r²SCAN and HSE06 on the channel's crystal in our DFT code (4 atoms): 11 s on 16 vCPUs (Intel Xeon).", "melt, quench and vibrations of the glass with PET-MAD, 6 runs (99 atoms): 1,758 to 2,033 s each on 4 vCPUs (AMD EPYC).", "r²SCAN relaxation of the glass in our DFT code, 6 runs (99 atoms): 160 to 727 s each on 16 vCPUs (AMD EPYC, Intel Xeon).", "levels of the glass in our DFT code, once with HSE06 and twice with dielectric-dependent PBE0, 6 runs (99 atoms): 276 to 419 s each on 16 vCPUs (AMD EPYC, Intel Xeon).", "melt and quench of the insulator on the channel with PET-MAD, 10 runs (276 atoms): 641 to 2,430 s each on 16 vCPUs (AMD EPYC, Intel Xeon).", "r²SCAN relaxation of the stack in our DFT code, 10 runs (366 atoms): 401 to 591 s each on 16 vCPUs (AMD EPYC, Intel Xeon)."]}